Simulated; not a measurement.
{"formula": "Ca2Ni4PtAs3", "space_group": "P-4m2", "property": "Bader charges", "method": {"name": "r²SCAN, with Bader's analysis of the density", "program": "our DFT code", "known_error": "In our tests on over 100 crystals, our DFT code's and VASP's mean charges of an element differed by 0.01 e in the median, and by about 0.3 e at most, in perchlorates, where our DFT code's match a calculation with all the electrons."}, "notes": ["Sites are numbered by element in the order of the structure's list, and are given only where an element's atoms differ by 0.05 e or more.", "A Bader charge is not an oxidation state: in a salt it's usually smaller, and in an alloy it also counts how the atoms share the space.", "Our own script averages the atoms' charges, and gives any maximum of the density on a bond between two like atoms of a non-metal or metalloid to those atoms.", "Electrons between the atoms, as in an electride, count as an atom's unless the density has a maximum there.", "The values leave out spin–orbit coupling."], "structure": {"cell": {"a": 4.064, "c": 9.776}, "sites": [["Ca", "2g", 0, 0.5, 0.2499], ["Ni", "1a", 0, 0, 0], ["Ni", "1b", 0.5, 0.5, 0], ["Ni", "2g", 0, 0.5, 0.6387], ["Pt", "1c", 0.5, 0.5, 0.5], ["As", "1d", 0, 0, 0.5], ["As", "2g", 0, 0.5, 0.8727]], "relaxed_in": "r²SCAN", "starting_structure": "a calculated one from the Alexandria database"}, "values": {"mean_charges_e": {"Ca": 1.41, "Ni": -0.07, "Pt": -0.81, "As": -0.58}, "charges_of_unlike_sites_e": {"Ni1": -0.03, "Ni2": -0.03, "Ni3": -0.1, "As1": -0.35, "As2": -0.7}, "mean_basin_volumes_Å3": {"Ca": 12.8, "Ni": 13.6, "Pt": 21.3, "As": 20.1}}, "ground_state": {"method": "r²SCAN", "program": "our DFT code", "energy_above_hull_meV_per_atom": 83, "magnetic_order": "none"}, "run_times": {"this_property": ["Our DFT code, r²SCAN single point with Bader charges (10 atoms, 576 k-points): 84 s on 4 vCPUs (Intel Xeon)."]}}